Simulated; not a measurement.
{"formula": "Ca2Ni6As5", "space_group": "I4/mmm", "property": "electric field gradients and quadrupole couplings", "method": {"name": "r²SCAN", "program": "our DFT code", "known_error": "In our tests on 74 crystals, 83 quadrupole couplings of various elements lay typically 10% from the measured ones, and within 25% four times in five, though small ones can be far off."}, "notes": ["The gradients are for atoms at rest. Vzz is the tensor's principal value of largest size. A coupling is the size of eQVzz/h, for the isotope's tabulated quadrupole moment Q (Stone, IAEA, INDC(NDS)-0833, 2021). A site's number counts its element's sites in the structure's order."], "caution": "Some of these results are doubtful; see the notes after them.", "values": {"sites": {"Ca": {"Vzz_1e21_V_per_m2": -0.54, "asymmetry": 0.0, "isotope": "43Ca", "quadrupole_coupling_size_MHz": 0.535, "highest_NQR_line_MHz": 0.115}, "Ni1": {"Vzz_1e21_V_per_m2": 1.91, "asymmetry": 0.0, "isotope": "61Ni", "quadrupole_coupling_size_MHz": 7.47, "highest_NQR_line_MHz": 3.74}, "Ni2": {"Vzz_1e21_V_per_m2": -1.86, "asymmetry": 0.43, "isotope": "61Ni", "quadrupole_coupling_size_MHz": 7.27, "highest_NQR_line_MHz": 3.75}, "As1": {"Vzz_1e21_V_per_m2": 4.4, "asymmetry": 0.0, "Vzz_axis": "along c", "isotope": "75As", "quadrupole_coupling_size_MHz": 33.1, "highest_NQR_line_MHz": 16.6}, "As2": {"Vzz_1e21_V_per_m2": 15.9, "asymmetry": 0.0, "Vzz_axis": "along c", "isotope": "75As", "quadrupole_coupling_size_MHz": 119, "highest_NQR_line_MHz": 59.7}, "As3": {"Vzz_1e21_V_per_m2": 14.1, "asymmetry": 0.0, "Vzz_axis": "along c", "isotope": "75As", "quadrupole_coupling_size_MHz": 106, "highest_NQR_line_MHz": 52.8}}}, "structure": {"cell": {"a": 4.01, "c": 25.177}, "sites": [["Ca", "4e", 0, 0, 0.151], ["Ni", "4d", 0, 0.5, 0.25], ["Ni", "8g", 0, 0.5, 0.0515], ["As", "2a", 0, 0, 0], ["As", "4e", 0, 0, 0.2976], ["As", "4e", 0, 0, 0.4016]], "relaxed_in": "r²SCAN", "starting_structure": "a calculated one, made by putting other elements into a structure from the Materials Project or the Crystallography Open Database and relaxing it with the learned potential PET-OMat"}, "ground_state": {"method": "r²SCAN", "program": "our DFT code", "energy_above_hull_meV_per_atom": 30, "magnetic_order": "none"}, "notes_on_the_results": {"notes": ["By Löwdin's projections, As1's p orbital along the axis of Vzz holds 1.26 electrons, and the two across it 1.33 each on average; As2's p orbital along the axis of Vzz holds 1.11 electrons, and the two across it 1.37 each on average; As3's p orbital along the axis of Vzz holds 1.12 electrons, and the two across it 1.37 each on average. These counts move charge from anions to cations, so they compare only between sites with like neighbours, and to about 0.03 electron. In our tests such counts followed large changes of a gradient, but not always those of about 10%.", "The gradient at Ni1 and Ni2 is less sure than the known error says. In our repeats of gradients over 0.3 × 10²¹ V/m² that passed our other checks, our DFT code's and VASP's sizes differed by over a quarter at 17 of 48 sites of Ni and 12 of 44 of Ir, against 4% of all others.", "At Ca, Ni1 and Ni2, a coarser mesh of k-points may change the gradient by up to a quarter, or by 0.04 × 10²¹ V/m² where it is small."]}, "run_times": {"this_property": ["Our DFT code, r²SCAN single point with electric field gradients (13 atoms, 1,024 k-points): 27 s on 16 vCPUs (Intel Xeon).", "Our DFT code, r²SCAN single point with electric field gradients (13 atoms, 576 k-points): 51 s on 4 vCPUs (Intel Xeon).", "Our DFT code, r²SCAN single point (13 atoms, 576 k-points): 38 s on 4 vCPUs (AMD EPYC).", "Together these used 13 vCPU-minutes."]}}